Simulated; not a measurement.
{"formula": "La2Pd4InAl", "space_group": "P-3m1", "property": "optical response and colour of a metal", "method": {"name": "r²SCAN", "program": "dft", "known_error": "In our tests on 21 metals, its reflectance near 633 nm missed the measured one by 4 percentage points in the median, but by 19 to 28 in copper, TiN and AuAl₂, and in an earlier test by 38 in VN."}, "notes": ["The spectrum is that of independent particles, without local fields or spin–orbit coupling. The free electrons' damping isn't calculated, but taken as 0.1 eV. The transitions between bands are smeared by 0.1 eV, and their lifetimes, which would smooth peaks and dips, are left out.", "A reflectance is a flat surface's at normal incidence, and the colour is that of its mirror reflection in daylight. They and ε are means over polarisations. The film is free-standing and has that mean ε, and the sunlight is AM1.5G. The sphere is far smaller than the wavelength, and a value for a range is a mean over photon energy. The dip is the lowest clear local minimum from 390 to 750 nm, and its place is only rough.", "r²SCAN misplaces the f levels of La, so the transitions from or to them are unreliable.", "The lowest plasmon is taken as the first energy at which ε₁ rises through zero with an ε₂ under 2, or under 5 if that zero is sharp. The strongest peak of energy loss can lie far higher. Over 8 eV ε₁ often grazes zero, so the plasmon can be many eV wide, and another zero could have counted. Its energy hasn't been tested against measurement."], "structure": {"cell": {"a": 4.542, "c": 9.626}, "sites": [["La", "2d", "1/3", "2/3", 0.2527], ["Pd", "2d", "1/3", "2/3", 0.5645], ["Pd", "2d", "1/3", "2/3", 0.9235], ["In", "1a", 0, 0, 0], ["Al", "1b", 0, 0, 0.5]], "relaxed_in": "r²SCAN", "starting_structure": "a calculated one from the Open Quantum Materials Database"}, "values": {"unscreened_plasma_energy_of_free_electrons_eV": 4.74, "least_unscreened_plasma_energy_over_polarisations_eV": 3.3, "polarisation_of_plasmon_and_onset": "across c", "lowest_plasmon_eV": 11.75, "interband_onset_eV": null, "reflectance_percent": {"450 nm": 37, "550 nm": 36, "633 nm": 52, "650 nm": 55}, "permittivity_at_633_nm": {"ε1": -3.8, "ε2": 8.8}, "dip_in_reflectance": {"wavelength_nm": 530, "reflectance_percent": 35}, "interband_ε2": {"0.5 eV": 75, "0.75 eV": 39, "1 eV": 21, "1.25 eV": 13, "1.5 eV": 11, "2 eV": 8.1, "3 eV": 10, "5 eV": 7.0}, "plasmonic_quality_−ε1/ε2_at_633_nm": 0.43, "colour_CIELAB": {"L*": 69, "a*": 10, "b*": 3, "C*": 11}, "sunlight_absorbed_by_an_opaque_piece_percent": 40, "daylight_through_a_10_nm_film_percent": 48, "width_of_hyperbolic_range_eV": 0.0, "absorption_of_a_small_sphere_in_water_um2_per_um3": {"400 to 700 nm": 24, "700 to 1350 nm": 6.1}, "mean_interband_ε2_from_800_to_2500_nm": 26}, "ground_state": {"method": "r²SCAN", "program": "dft", "energy_above_hull_meV_per_atom": 39, "magnetic_order": "none"}, "notes_on_the_results": {"notes": ["The free electrons' plasma energy is 4.74 eV (5.3 across c and 3.3 along c). The plasmon is given for light polarised across c, where the crystal conducts best. That polarisation's ε₁ first rises through zero at 2.16 eV, but with an ε₂ of 6.1 that is too damped to count as a plasmon. The lowest zero that is sharp, or has little loss, is the plasmon at 11.75 eV.", "Up to 8 eV, the mean ε₂ of the transitions between bands has local peaks of 12 at 3.4 eV and 8.0 at 4.8 eV. For light polarised across c, the ε₂ of the transitions between bands is already over 1 at 0.3 eV, the lowest energy that is looked at, so no onset is given. A clear window, in which it stays under 1 just above the plasmon, is looked for only where the plasmon lies under 5 eV.", "At 633 nm, depending on the polarisation, it reflects 49% across c and 57% along c, a contrast of 8 points.", "Between 0.5 and 5 eV, a small sphere of it in water absorbs with its most prominent peak at 4.24 eV, where its cross-section for each volume is 59 μm² per μm³ and ε is −0.62 + 6.2i for the polarisation that absorbs most. The sphere's plasmon needs ε₁ near −3.5 and a small ε₂.", "From 5.91 eV to 6.89 eV, ε₁ is negative for one polarisation and positive for another, and that is the widest of several such stretches. But to count as hyperbolic it has to be larger in size than ε₂ in both, and no such range is 0.05 eV wide. Within that stretch it comes nearest at 6.08 eV, where ε is −1.9 + 6.0i across c and 0.92 + 4.7i along c."]}, "run_times": {"this_property": ["r²SCAN single point with independent-particle optics (8 atoms, 450 k-points, 151 bands, k·p interpolation between the k-points): 2.2 min on 4 vCPUs (Intel Xeon)."]}}